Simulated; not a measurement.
{"formula": "MgFeTiO4", "space_group": "P4_1", "property": "refractive index and optical absorption", "method": {"name": "r²SCAN+U by independent particles, moved to HSE06's gap, without excitons, local fields, phonons or spin–orbit coupling", "program": "dft", "known_error": "We have no test on magnets, and in our tests on 54 other crystals with direct gaps over 1.2 eV, it missed the refractive index measured below the gap by 3% on average."}, "notes": ["In a magnet one shift for all transitions is crude, and those within an ion's own shell, which colour many such crystals, are missing.", "The onsets share the error of HSE06's gap. In our tests on 44 magnetic insulators of 3d metals, HSE06 missed the measured gap, mostly an edge of absorption, by 0.7 eV on average, and was usually too wide.", "The remaining notes are on the crystal's structure and ground state.", "In our tests on oxides, the gap in r²SCAN with a U missed measured ones by 0.5 eV on average, and was about as often too wide as too narrow.", "r²SCAN+U can choose the wrong magnetic order, or give one to a crystal that really has none.", "With a U, an order of the d orbitals can distort a crystal far more than it really does."], "caution": "The crystal's structure or ground state is in some doubt; see the notes after the results.", "values": {"refractive_index_at_long_wavelengths": 2.09, "electronic_permittivity": 4.36, "refractive_index_at_589_nm": 2.2, "refractive_index_at_589_nm_by_polarisation": {"across c": 2.2, "along c": 2.21}, "birefringence_at_long_wavelengths": 0.006, "birefringence_at_589_nm": 0.009, "abbe_number": null, "onset_of_direct_absorption_at_1_per_μm_eV": 2.47, "onset_above_band_gap_eV": 0.12, "onset_of_direct_absorption_at_10_per_μm_eV": 3.71, "direct_absorption_at_589_nm_per_μm": 0, "efficiency_of_an_ideal_solar_cell_0.5_μm_thick_by_direct_absorption_percent": 12.3}, "structure": {"cell": {"a": 6.041, "c": 8.471}, "sites": [["Mg", "4a", 0.2409, 0.2505, 0], ["Fe", "4a", 0.2506, 0.4966, 0.3781], ["Ti", "4a", 0.0039, 0.2632, 0.6204], ["O", "4a", 0.0085, 0.2257, 0.3934], ["O", "4a", 0.0236, 0.7576, 0.3592], ["O", "4a", 0.2273, 0.4791, 0.6318], ["O", "4a", 0.2394, 0.5338, 0.118]], "relaxed_in": "r²SCAN+U (U = 2.5 eV on Fe and 1.4 eV on Ti)", "starting_structure": "a calculated one from the Open Quantum Materials Database"}, "ground_state": {"method": "r²SCAN+U", "program": "dft", "energy_above_hull_meV_per_atom": 23, "magnetic_order": "antiferromagnetic"}, "notes_on_the_results": {"notes": ["Every transition is moved up by 0.55 eV, which makes the least direct gap 2.38 eV, as in HSE06. The band gap in HSE06 is 2.35 eV, and without phonons nothing is absorbed between the two.", "The transition across r²SCAN+U's least direct gap is forbidden or nearly so: its Kane energy 2|p|²/m is under 0.01 eV. The first transition at that point whose mean Kane energy is 1 eV or more lies 2.92 eV higher.", "The polarisations' onsets lie close together: their spread, from where one reaches 1 per μm to where all do, is 0.04 eV.", "Up to 9 eV, the mean ε₂, smoothed by 0.1 eV, has peaks of 1.1 at 2.9 eV, 2.3 at 3.9 eV, 3.6 at 5.6 eV and 7.6 at 8.0 eV.", "The mean index rises by 0.1835 from 656 to 486 nm, for an Abbe number of 6.6, which doesn't count, since the crystal absorbs at or near those wavelengths.", "Sunlight (AM1.5G) offers 8.2 mA/cm² above the band gap of 2.35 eV, of which a film 500 nm thick on a mirror, with no reflection at its front, absorbs 6.6. With only the radiative loss of a perfect absorber with that gap, a film's efficiency would be 12.3%.", "The remaining notes are on the crystal's structure and ground state.", "The crystal's relaxation began in space group P4_122 with 28 atoms in the primitive cell, and didn't keep that symmetry.", "The lowest calculated mixture of competing phases rests on the fitted energy of Fe, with which that metal's compounds are usually off by 0.1 eV for each of its atoms, and seldom by over 0.3. Alloys and other metal-rich compounds of Fe are left out in r²SCAN+U, and one of them might lower the mixture."]}, "run_times": {"this_property": ["HSE06 single point with band energies (56 atoms, 8 k-points, bands at 2 k-points, spin-polarised): 2.3 min on 32 vCPUs (AMD EPYC).", "r²SCAN+U single point with independent-particle optics (56 atoms, 54 k-points, 472 bands, k·p interpolation between the k-points, spin-polarised): 4.7 min on 16 vCPUs (Intel Xeon).", "r²SCAN+U single point with independent-particle optics (56 atoms, 54 k-points, 1 k-point for the optics, 155 empty bands, spin-polarised): 4.8 min on 16 vCPUs (Intel Xeon).", "Together these used 3.8 vCPU-hours."]}}